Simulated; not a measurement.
{"material": "ZrO2 with Y on 6.25% of the cation sites and compensating vacancies on 1.56% of the O sites, as a (111) film at -3% biaxial strain", "series": ["Fluorite oxides with 2 Y on cation sites and 1 anion vacancy, in a cell of 32 formula units, as a (111) film at -3% strain: the host changes", "ZrO2 with 2 X on cation sites and 1 anion vacancy, in a cell of 32 formula units, as a (111) film at -3% strain: the element X changes", "ZrO2 with 2 Y on cation sites and 1 anion vacancy, in a cell of 32 formula units, as a (111) film: the strain changes"], "method": "Plane-wave PAW DFT in our DFT code, with static nuclei, in a neutral periodic cell of 32 formula units, Zr30Y2O63. Structures were searched with the learned potential PET-MAD, which also proposed the steps, and relaxed on r²SCAN+rVV10's forces at the k-point (¼, ¼, ¼). Values in r²SCAN, PBEsol and LDA are each relaxed again in that functional, on its own lattice, and HSE06's are single points on the r²SCAN+rVV10 structures. Energies, gaps and charges are taken on four k-points that include Γ, after a search for lower electronic states, which also tries spin in the main method, and in the others if the gap is narrow. A gap is between the last filled and the first empty level there, a defect's included. The smooth cutoff is centred at 570 eV, or 510 eV in HSE06. The film is a bulk cell with no surfaces, whose plane is held at this strain from the same composition's stress-free polar phase (positive is tensile). It can stretch and shear out of that plane. The polar phase's long axis is a, its polar and spacer layers alternate along b, and its polar axis is c. Space groups are those of the pure oxides. The starting state was tested for a plateau by relaxing its atoms further, towards 0.001 eV/Å, and then its cell if they moved, and any fall of over 0.5 meV per formula unit was kept. The reversed states and any minimum on a route weren't tested so. The cations are in one fixed quasi-random arrangement. Coordinations are Hoppe's effective ones, with their weighted bond lengths. The dopants' and vacancies' sites aren't searched again in the reversed state, so it can differ in energy. Uniform reversal is a climbing elastic band on which the rows of anions along c are held in step, as is the ions' net shift along a and b. The atoms are otherwise free. A barrier is its top over the starting state. That top wasn't tested for a second unstable direction, so a lower way may lie beside it. The polarisation is half the charge that a reversal moves along c, by Berry phases. Those phases, and the images' and the reversed state's energies, are at (¼, ¼, ¼). The steepest slope is the field along c at which the band's own path would run downhill throughout. Nothing is relaxed in a field, so it only estimates the intrinsic coercive field. Real films switch by nuclei and moving walls, at lower fields. The free path holds no atoms, and its barrier depends on the cell's size. It was searched with PET-MAD, on which its way between the saddles rests. The other methods have only the saddle that is highest in the main one.", "known_errors": ["The checks against measurements give mean differences, for r²SCAN+rVV10 unless another method is named. Our marks were set beforehand. A value's is in brackets, and changes between compositions or stresses have to be within 50% of their size, with 80% going the right way.", "The polarisation by the tetragonal route, against spontaneous ones inferred from Y-doped HfO2 films: 12% off on 3 values (mark 20%). This met our marks.", "That polarisation, against √3 times the remanent one of (111) HfO2 films with Ce, Y or Zr: 2.1 times as large on 5 values (mark 20%); the changes are 46% off; 2 of 2 go the right way. This missed our marks. A remanent value counts only the part of a film that is polar and switches.", "The steepest slope of a uniform reversal's energy against its polarisation, on the route where it's least, against the coercive fields along c of (111) HfO2 films with Ce, Y or Zr: 7.7 times as large on 5 values (mark 50%). This missed our marks. Films switch by nuclei and moving walls.", "Barriers have no measured values. Other dopants weren't checked, nor the effects of vacancies or strain.", "VASP's r²SCAN+rVV10 differs by 4% on 22 barriers (of 74 meV per formula unit on average).", "In undoped crystals, on 24 barriers (of 106 meV per formula unit on average), the differences from the RPA are 5% for r²SCAN+rVV10, 7% for r²SCAN, 5% for PBEsol, 9% for LDA and 12% for HSE06.", "The free path is searched twice, the second time harder, and the lower sound one is kept. ", "Our DFT code warns that the Berry phases' mesh is coarse, but 2×2×4 k-points changed 15 polarisations by 0.3% at most.", "Another quasi-random arrangement of the dopants changed 48 uniform barriers by 11% on average, and 37 meV per formula unit at most."], "doubts": ["Some of these results are doubtful; see the notes after them."], "starting_state": {"r²SCAN+rVV10": {"a_b_c_A": [5.207, 5.031, 5.081], "angles_deg": [87.4, 87.7, 87.9], "volume_per_cation_site_A3": 33.19, "by_element": {"Y": {"coordination": 6.4, "bond_A": 2.239, "bader_charge_e": 2.23}, "Zr": {"coordination": 6.6, "bond_A": 2.122, "bader_charge_e": 2.68}, "O": {"coordination": 3.4, "bond_A": 2.126, "bader_charge_e": -1.35}}, "mean_anion_shifts_from_fluorite_A": {"tetragonal_along_a": 0.331, "polar_along_c": 0.274, "antipolar_along_c": 0.264}, "mean_stress_in_the_plane_GPa": -12.0}, "gap_eV": {"r²SCAN+rVV10": 3.7, "HSE06": 4.79}}, "uniform_reversal": {"by the tetragonal structure": {"motion": "The threefold oxygens go back through their fluorite sites, and the same layers end polar.", "barrier_meV_per_formula_unit": {"r²SCAN+rVV10": 19.0, "r²SCAN": 18.1, "PBEsol": 17.4, "HSE06": 16.1}, "polarisation_uC_per_cm2": {"r²SCAN+rVV10": 49.7, "r²SCAN": 47.5, "PBEsol": 49.9}, "steepest_slope_as_a_field_there_and_back_MV_per_cm": {"r²SCAN+rVV10": [8.7, 7.1], "r²SCAN": [7.8, 6.1], "PBEsol": [8.4, 6.8]}, "reversed_state's_energy_meV_per_formula_unit": {"r²SCAN+rVV10": 14.8, "r²SCAN": 15.0, "PBEsol": 13.3}, "r²SCAN+rVV10": {"band": "It began as a straight one by the undistorted tetragonal structure, since a band by way of the relaxed tetragonal minimum was higher.", "note": "A structure on the way lies below both polar states, so they're only metastable against it.", "polarisation_normal_to_the_film_uC_per_cm2": 30.0, "anions'_mean_travel_against_the_cations_A": 0.527, "effective_charge_of_an_anion_over_that_travel_e": -1.98, "images": {"charge_switched_uC_per_cm2": [0.0, 6.2, 13.1, 21.1, 30.5, 40.1, 47.6, 56.3, 67.0, 76.8, 85.5, 92.7, 99.5], "energy_meV_per_formula_unit": [0.0, 2.8, 7.3, 6.5, -3.2, -17.2, -23.3, -18.3, -0.5, 14.4, 19.0, 16.9, 14.8], "largest_force_left_eV_per_A": 0.04}}, "top": {"r²SCAN+rVV10": {"a_b_c_A": [5.219, 5.058, 5.078], "angles_deg": [87.2, 87.6, 87.5], "volume_per_cation_site_A3": 33.41, "by_element": {"Y": {"coordination": 6.3, "bond_A": 2.222, "bader_charge_e": 2.23}, "Zr": {"coordination": 6.5, "bond_A": 2.124, "bader_charge_e": 2.69}, "O": {"coordination": 3.3, "bond_A": 2.13, "bader_charge_e": -1.35}}, "mean_anion_shifts_from_fluorite_A": {"tetragonal_along_a": 0.294, "polar_along_c": -0.174, "antipolar_along_c": -0.147}, "mean_stress_in_the_plane_GPa": -10.2}, "gap_eV": {"r²SCAN+rVV10": 4.03, "HSE06": 5.13}}}, "with the layers changing roles": {"motion": "The spacer layers turn polar as the polar ones turn into spacers. Halfway is the Pbcn structure, or the tetragonal one where the antipolar shift vanishes.", "barrier_meV_per_formula_unit": {"r²SCAN+rVV10": 28.5, "r²SCAN": 26.5, "PBEsol": 27.6, "HSE06": 25.5}, "polarisation_uC_per_cm2": {"r²SCAN+rVV10": 53.0, "r²SCAN": 50.6, "PBEsol": 53.1}, "steepest_slope_as_a_field_there_and_back_MV_per_cm": {"r²SCAN+rVV10": [10.7, 7.2], "r²SCAN": [9.6, 6.2], "PBEsol": [10.2, 6.9]}, "reversed_state's_energy_meV_per_formula_unit": {"r²SCAN+rVV10": 20.1, "r²SCAN": 20.9, "PBEsol": 21.4}, "antipolar_shift_near_halfway_A": {"r²SCAN+rVV10": 0.01, "r²SCAN": 0.01, "PBEsol": 0.01}, "r²SCAN+rVV10": {"note": "A structure on the way lies below both polar states, so they're only metastable against it.", "polarisation_normal_to_the_film_uC_per_cm2": 32.0, "anions'_mean_travel_against_the_cations_A": 0.562, "effective_charge_of_an_anion_over_that_travel_e": -1.98, "images": {"charge_switched_uC_per_cm2": [0.0, 10.5, 21.9, 32.8, 41.8, 47.4, 49.6, 54.2, 63.6, 75.6, 88.7, 96.8, 106.1], "energy_meV_per_formula_unit": [0.0, 4.9, 4.2, -8.7, -21.6, -26.6, -26.6, -23.9, -7.0, 17.6, 28.6, 25.3, 20.1], "largest_force_left_eV_per_A": 0.05}}, "top": {"r²SCAN+rVV10": {"a_b_c_A": [5.215, 5.056, 5.078], "angles_deg": [87.2, 87.7, 87.5], "volume_per_cation_site_A3": 33.37, "by_element": {"Y": {"coordination": 6.7, "bond_A": 2.249, "bader_charge_e": 2.23}, "Zr": {"coordination": 6.4, "bond_A": 2.119, "bader_charge_e": 2.68}, "O": {"coordination": 3.3, "bond_A": 2.127, "bader_charge_e": -1.35}}, "mean_anion_shifts_from_fluorite_A": {"tetragonal_along_a": 0.301, "polar_along_c": -0.19, "antipolar_along_c": 0.176}, "mean_stress_in_the_plane_GPa": -11.1}, "gap_eV": {"r²SCAN+rVV10": 3.9, "HSE06": 4.98}}}, "across the cation planes": {"motion": "The threefold oxygens go on through a plane of cations, by the Pbcm structure. That moves charge the opposite way to the other two routes.", "barrier_meV_per_formula_unit": {"r²SCAN+rVV10": 110.4, "HSE06": 146.2}, "polarisation_uC_per_cm2": {"r²SCAN+rVV10": 67.7}, "steepest_slope_as_a_field_there_and_back_MV_per_cm": {"r²SCAN+rVV10": [12.6, 11.5]}, "reversed_state's_energy_meV_per_formula_unit": {"r²SCAN+rVV10": 9.0}, "r²SCAN+rVV10": {"polarisation_normal_to_the_film_uC_per_cm2": 40.9, "anions'_mean_travel_against_the_cations_A": 0.713, "effective_charge_of_an_anion_over_that_travel_e": -2.0, "images": {"charge_switched_uC_per_cm2": [0.0, 7.8, 18.0, 31.6, 48.5, 67.3, 86.2, 103.5, 117.5, 127.5, 135.5], "energy_meV_per_formula_unit": [0.0, 4.7, 24.0, 59.3, 94.5, 110.6, 93.9, 57.4, 26.8, 12.5, 9.0], "largest_force_left_eV_per_A": 0.04}}, "top": {"r²SCAN+rVV10": {"a_b_c_A": [5.236, 4.992, 4.975], "angles_deg": [89.0, 88.5, 88.0], "volume_per_cation_site_A3": 32.48, "by_element": {"Y": {"coordination": 6.3, "bond_A": 2.25, "bader_charge_e": 2.22}, "Zr": {"coordination": 6.1, "bond_A": 2.111, "bader_charge_e": 2.67}, "O": {"coordination": 3.1, "bond_A": 2.106, "bader_charge_e": -1.34}}, "mean_anion_shifts_from_fluorite_A": {"tetragonal_along_a": 0.371, "polar_along_c": 0.615, "antipolar_along_c": 0.616}, "mean_stress_in_the_plane_GPa": -9.6}, "gap_eV": {"r²SCAN+rVV10": 3.43, "HSE06": 4.49}}}}, "easiest_uniform_route": {"r²SCAN+rVV10": "by the tetragonal structure", "HSE06": "by the tetragonal structure"}, "lowest_free_path_found": {"search": "PET-MAD relaxed 14 paths, towards 3 reversed states. The one that was kept, by its r²SCAN+rVV10 top, began as the route by the tetragonal structure, taken as a moving front. It has 1 high summit in PET-MAD, of which r²SCAN+rVV10 refined 1.", "barrier_meV_per_formula_unit": {"r²SCAN+rVV10": 15.4, "r²SCAN": 15.3, "PBEsol": 13.7, "HSE06": 13.5}, "PET-MAD": {"deepest_well_on_the_way_under_both_polar_states_meV_per_formula_unit": 42}, "r²SCAN+rVV10": {"barrier_eV_per_cell": 0.49, "barrier_over_the_lowest_uniform_one": 0.81, "rows_of_oxygen_at_the_top": {"under a fifth of the way": 0, "on their way": 1, "over four fifths of the way": 7}}, "top": {"r²SCAN+rVV10": {"a_b_c_A": [5.207, 5.061, 5.083], "angles_deg": [87.1, 87.7, 87.6], "volume_per_cation_site_A3": 33.39, "by_element": {"Y": {"coordination": 6.3, "bond_A": 2.222, "bader_charge_e": 2.23}, "Zr": {"coordination": 6.6, "bond_A": 2.127, "bader_charge_e": 2.68}, "O": {"coordination": 3.4, "bond_A": 2.133, "bader_charge_e": -1.35}}, "mean_anion_shifts_from_fluorite_A": {"tetragonal_along_a": 0.298, "polar_along_c": -0.196, "antipolar_along_c": -0.169}, "mean_stress_in_the_plane_GPa": -10.1}, "gap_eV": {"r²SCAN+rVV10": 4.1, "HSE06": 5.21}}}, "changes": {"from": "ZrO2 with Y on 6.25% of the cation sites and compensating vacancies on 1.56% of the O sites, as a (111) film at 0% biaxial strain", "the barrier to uniform reversal by the tetragonal structure, in meV per formula unit": {"r²SCAN+rVV10": -13.2, "r²SCAN": -13.8, "PBEsol": -14.3, "HSE06": -15.5, "methods_agree_on_the_sign": "yes among these, but the polar phase isn't kept in LDA"}, "the barrier to uniform reversal with the layers changing roles, in meV per formula unit": {"r²SCAN+rVV10": -4.4, "r²SCAN": -5.6, "PBEsol": -4.8, "HSE06": -6.3, "methods_agree_on_the_sign": "yes among these, but the polar phase isn't kept in LDA"}, "the barrier to uniform reversal across the cation planes, in meV per formula unit": {"r²SCAN+rVV10": -24.4, "HSE06": -18.7, "methods_agree_on_the_sign": "yes among these, but the polar phase isn't kept in LDA, and there is no value in r²SCAN and PBEsol"}, "the barrier on the lowest free path found, in meV per formula unit": {"r²SCAN+rVV10": -13.2, "r²SCAN": -13.3, "PBEsol": -14.2, "HSE06": -14.6, "methods_agree_on_the_sign": "yes among these, but the polar phase isn't kept in LDA"}, "the polarisation that reverses by the tetragonal structure, in μC/cm²": {"r²SCAN+rVV10": 1.7, "r²SCAN": 1.3, "PBEsol": 1.1, "methods_agree_on_the_sign": "yes among these, but the polar phase isn't kept in LDA"}, "the polarisation that reverses across the cation planes, in μC/cm²": {"r²SCAN+rVV10": 1.1}}, "r²SCAN+rVV10_structure_at_the_top_by_the_tetragonal_structure": {"cell_A": [[10.432, 0.263, 0.235], [0.188, 10.111, 0.235], [0.188, 0.263, 10.152]], "fractional_positions": {"Y": "0.9862 0.0082 0.0256; 0.2581 0.5078 0.2862", "Zr": "0.9866 0.0081 0.5296; 0.0146 0.2421 0.2798; 0.0050 0.2504 0.7745; 0.9906 0.5087 0.0313; 0.9858 0.5086 0.5281; 0.0128 0.7447 0.2765; 0.0116 0.7434 0.7802; 0.2605 0.0087 0.2808; 0.2609 0.0057 0.7776; 0.2312 0.2381 0.0118; 0.2446 0.2512 0.5327; 0.2637 0.5108 0.7881; 0.2421 0.7500 0.0314; 0.2397 0.7445 0.5303; 0.4873 0.0107 0.0278; 0.4858 0.0036 0.5235; 0.5108 0.2380 0.2874; 0.4994 0.2483 0.7776; 0.5089 0.5120 0.0148; 0.4913 0.5071 0.5275; 0.5108 0.7401 0.2763; 0.5080 0.7490 0.7748; 0.7669 0.0119 0.2852; 0.7603 0.0156 0.7823; 0.7352 0.2511 0.0353; 0.7415 0.2503 0.5345; 0.7653 0.5101 0.2835; 0.7656 0.5154 0.7843; 0.7422 0.7567 0.0296; 0.7420 0.7529 0.5279", "O": "0.1379 0.1157 0.1510; 0.1110 0.1040 0.3997; 0.1403 0.1114 0.6481; 0.1169 0.1237 0.8962; 0.1055 0.3649 0.1241; 0.1665 0.3388 0.3721; 0.0822 0.3551 0.6160; 0.1575 0.3595 0.8631; 0.1394 0.6149 0.1468; 0.1107 0.6159 0.4084; 0.1427 0.6078 0.6549; 0.1161 0.6152 0.9049; 0.0874 0.8504 0.1231; 0.1772 0.8479 0.3642; 0.0770 0.8497 0.6154; 0.1671 0.8536 0.8668; 0.3849 0.1591 0.1473; 0.3593 0.1339 0.4021; 0.3932 0.1349 0.6515; 0.3589 0.1305 0.8955; 0.4161 0.3851 0.3875; 0.3383 0.3871 0.6424; 0.3943 0.3808 0.9174; 0.3961 0.6249 0.1460; 0.3676 0.6421 0.4043; 0.3926 0.6351 0.6533; 0.3686 0.6355 0.8987; 0.3278 0.9051 0.1154; 0.4262 0.9026 0.3610; 0.3276 0.8949 0.6170; 0.4181 0.8965 0.8711; 0.6349 0.1106 0.1545; 0.6171 0.1117 0.4084; 0.6363 0.1196 0.6560; 0.6066 0.1292 0.9056; 0.5668 0.3592 0.1331; 0.6690 0.3544 0.3728; 0.5847 0.3607 0.6309; 0.6505 0.3798 0.8864; 0.6466 0.6142 0.1494; 0.6141 0.6115 0.4018; 0.6432 0.6147 0.6510; 0.6195 0.6305 0.9003; 0.5734 0.8509 0.1136; 0.6706 0.8512 0.3619; 0.5783 0.8535 0.6153; 0.6640 0.8665 0.8692; 0.8817 0.1517 0.1565; 0.8631 0.1430 0.4042; 0.8915 0.1422 0.6514; 0.8511 0.1512 0.8972; 0.8290 0.4033 0.1181; 0.9226 0.4007 0.3700; 0.8308 0.3980 0.6270; 0.9170 0.4018 0.8734; 0.8939 0.6412 0.1525; 0.8600 0.6395 0.4015; 0.8921 0.6441 0.6518; 0.8639 0.6425 0.9024; 0.8218 0.8998 0.1233; 0.9244 0.9009 0.3681; 0.8187 0.9100 0.6094; 0.9154 0.8996 0.8566"}}, "notes_on_the_results": {"doubts": ["In LDA, the polar phase relaxed to a structure nearer to the tetragonal phase. It ended 0.14 Å rms from the pure tetragonal phase, with 0 atoms over 0.7 Å from its sites, and 10% of the way to the antipolar phase.", "In r²SCAN+rVV10 the band by the tetragonal structure passes through a structure 23 meV per formula unit below both polar states. The barrier that is given counts from the start, and the climb out of that structure is larger.", "In r²SCAN, the reversed state of the route across the cation planes relaxed to a structure nearer to the tetragonal phase. It ended 0.32 Å rms from the pure tetragonal phase, with 0 atoms over 0.7 Å from its sites, and 16% of the way to the polar phase.", "In PBEsol, the reversed state of the route across the cation planes relaxed to a structure nearer to the tetragonal phase. It ended 0.32 Å rms from the pure tetragonal phase, with 0 atoms over 0.7 Å from its sites, and 16% of the way to the polar phase.", "In PET-MAD the free path passes through a structure 42 meV per formula unit below both polar states. The barrier that is given counts from the start, and the climb out of that structure is larger."]}, "run_times": ["tighter r²SCAN+rVV10 relaxations of the phases in our DFT code, 5 runs (95 atoms): 51 to 108 s each on 8 vCPUs (AMD EPYC, Intel Xeon).", "one route's r²SCAN+rVV10 relaxations and elastic bands in our DFT code, with starts and steps from PET-MAD, 4 runs (95 atoms): 467 to 1,152 s each on 8 vCPUs (AMD EPYC, Intel Xeon).", "a search for paths with PET-MAD, and its r²SCAN+rVV10 saddles in our DFT code, 2 runs (95 atoms): 959 to 2,803 s each on 16 vCPUs (AMD EPYC, Intel Xeon).", "r²SCAN+rVV10 single points in our DFT code, with a search for lower electronic states and Bader charges (95 atoms): 2,295 s on 8 vCPUs (Intel Xeon).", "the phases, bands and saddle relaxed again in r²SCAN, in our DFT code, with steps from PET-MAD (95 atoms): 1,283 s on 8 vCPUs (AMD EPYC).", "tighter r²SCAN relaxations of the phases in our DFT code (95 atoms): 173 s on 8 vCPUs (AMD EPYC).", "r²SCAN single points in our DFT code, with a search for lower electronic states (95 atoms): 938 s on 8 vCPUs (Intel Xeon).", "the phases, bands and saddle relaxed again in PBEsol, in our DFT code, with steps from PET-MAD (95 atoms): 896 s on 8 vCPUs (Intel Xeon).", "tighter PBEsol relaxations of the phases in our DFT code (95 atoms): 174 s on 8 vCPUs (AMD EPYC).", "PBEsol single points in our DFT code, with a search for lower electronic states (95 atoms): 76 s on 8 vCPUs (AMD EPYC).", "the phases, bands and saddle relaxed again in LDA, in our DFT code, with steps from PET-MAD (95 atoms): 974 s on 8 vCPUs (Intel Xeon).", "tighter LDA relaxations of the phases in our DFT code (95 atoms): 57 s on 8 vCPUs (AMD EPYC).", "LDA single points in our DFT code, with a search for lower electronic states (95 atoms): 21 s on 8 vCPUs (AMD EPYC).", "HSE06 single points in our DFT code, with a search for lower electronic states (95 atoms): 1,284 s on 16 vCPUs (AMD EPYC).", "r²SCAN+rVV10 single points in our DFT code, with a search for lower electronic states and Berry phases (95 atoms): 4,309 s on 8 vCPUs (Intel Xeon).", "r²SCAN single points in our DFT code, with a search for lower electronic states and Berry phases (95 atoms): 1,644 s on 8 vCPUs (Intel Xeon).", "PBEsol single points in our DFT code, with a search for lower electronic states and Berry phases (95 atoms): 190 s on 8 vCPUs (AMD EPYC).", "HSE06 single points in our DFT code, with a search for lower electronic states (95 atoms): 12 s on one H100."]}